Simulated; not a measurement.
{"formula": "TiSi", "space_group": "Cmcm", "property": "electron–phonon coupling and superconductivity", "method": {"name": "Harmonic phonons and their coupling to the electrons by linear response in r²SCAN, without spin–orbit coupling, and then the isotropic Eliashberg equations, with an assumed μ* of 0.13, the conventional value (arXiv:cond-mat/9604124), which we take at the phonons' root mean square energy", "program": "dft", "known_error": "In our tests on 39 superconductors it gave 0.3 to 5.5 times the measured transition temperature, and typically 1.3 times, on 20 its λ was typically 1.5 times the value inferred from experiment, and a few metals that hardly superconduct, or don't, got transitions of up to 12 K."}, "notes": ["The mesh of phonons stands for a supercell 14 Å wide. The electrons' smearing of 0.4 eV, with which the phonons were calculated, can hide a weak charge-density wave. For the sums over the Fermi surface, the phonons and their coupling were interpolated onto a much denser mesh.", "A transition temperature of zero means that none was found down to 0.1 K."], "structure": {"cell": {"a": 3.509, "b": 9.358, "c": 3.593}, "sites": [["Ti", "4c", 0, 0.144, 0.25], ["Si", "4c", 0, 0.4171, 0.25]], "relaxed_in": "r²SCAN", "starting_structure": "a calculated one from the Alexandria database"}, "values": {"electron_phonon_coupling_lambda": 0.16, "lambda_by_the_element_that_moves": {"Ti": 0.09, "Si": 0.06}, "three_lowest_branches_share_of_lambda_percent": 38, "most_strongly_coupled_share_of_the_zone_that_gives_half_of_lambda_percent": 30, "superconducting_temperature_K": 0.0, "superconducting_temperature_at_other_mu_star_K": {"0.10": 0, "0.16": 0}, "superconducting_temperature_anisotropic_K": 0.0, "sommerfeld_coefficient_with_phonon_enhancement_mJ_per_K2_per_mol_of_formula_units": 1.6, "states_of_both_spins_at_fermi_level_per_eV_per_atom": 0.3, "plasma_energy_eV": 3.1, "root_mean_square_fermi_speed_1e6_m_per_s": 0.42, "coupling_weighted_logarithmic_mean_phonon_energy_meV": 29, "coupling_weighted_root_mean_square_phonon_energy_meV": 34, "lambda_times_mean_square_phonon_energy_meV2": 180, "phonon_energy_below_which_half_of_lambda_lies_meV": 29, "highest_phonon_energy_meV": 59}, "ground_state": {"method": "r²SCAN", "program": "dft", "energy_above_hull_meV_per_atom": 0, "magnetic_order": "none"}, "notes_on_the_results": {"notes": ["With an eighth of the points on the mesh for the Fermi surface, λ comes out 7% lower. That is usually mostly the coarser mesh's own error, and no error bar. The full mesh's density of states is within 3% of the converged one. The phonons' own mesh wasn't refined. At q = (0, 0, 0.5), q = (0, 1, 0.5) and q = (0.5, 0.5, 0) in the reciprocal axes of the cell that is given, where a distortion would double the primitive cell, the phonons are merely interpolated, so an instability there could be missed."]}, "run_times": {"this_property": ["r²SCAN single point (4 atoms, 160 k-points): 4 s on 4 vCPUs (AMD EPYC).", "r²SCAN relaxation (4 atoms, 672 k-points, 4 steps): 9 s on 4 vCPUs (AMD EPYC).", "r²SCAN relaxation (4 atoms, 3,528 k-points, 3 steps): 10 s on 16 vCPUs (AMD EPYC).", "r²SCAN DFPT electron–phonon coupling with its ground state, Boltzmann resistivity and Eliashberg equations (4 atoms, 288 k-points, 36-point q-mesh, 7,776-point fine k- and q-mesh): 26 min on 16 vCPUs (AMD EPYC).", "Together these used 7.0 vCPU-hours."]}}